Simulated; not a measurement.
{"formula": "Sc8NiZn2", "space_group": "C2/m", "property": "electric field gradients and quadrupole couplings", "method": {"name": "r²SCAN", "program": "our DFT code", "known_error": "In our tests on 74 crystals, none a known magnet or with a U, 83 quadrupole couplings lay typically 10% from the measured ones, but small ones can be far off, and in four salts with nearly degenerate d orbitals Fe's Mössbauer splittings were mostly 1.6 to 3 times too large."}, "notes": ["The gradients are for atoms at rest. Vzz is the tensor's principal value of largest size. A coupling is the size of eQVzz/h, for the isotope's tabulated quadrupole moment Q (Stone, IAEA, INDC(NDS)-0833, 2021). A site's number counts its element's sites in the structure's order.", "The gradient at Ni is less sure than the known error says. In our repeats of gradients over 0.3 × 10²¹ V/m² that passed our other checks, our DFT code's and VASP's sizes differed by over a quarter at 17 of 48 sites of Ni and 12 of 44 of Ir, against 4% of all others.", "The gradients are those of the magnetic state, whose order, uneven filling of the orbitals or slight distortion can give a site a gradient or an asymmetry that the structure's symmetry forbids. Where it makes a site's atoms differ, the largest is given. An NQR line leaves out the hyperfine field of that order, which would split it.", "The remaining notes are on the crystal's structure and ground state.", "r²SCAN can give a metal moments that are too large, or that the real one lacks, and can choose the wrong order."], "caution": "Some of these results are doubtful; see the notes after them.", "structure": {"cell": {"a": 16.083, "b": 4.797, "c": 6.264, "beta": 109.2}, "sites": [["Sc", "4i", 0.0908, 0, 0.4412], ["Sc", "4i", 0.1599, 0, 0.9676], ["Sc", "4i", 0.3018, 0, 0.6969], ["Sc", "4i", 0.4769, 0, 0.2142], ["Ni", "2a", 0, 0, 0], ["Zn", "4i", 0.3196, 0, 0.2887]], "relaxed_in": "r²SCAN", "starting_structure": "a calculated one from the Alexandria database"}, "values": {"sites": {"Sc1": {"Vzz_1e21_V_per_m2": -1.34, "asymmetry": 0.19, "Vzz_axis": "at 15° to its shortest bond (to Ni)", "isotope": "45Sc", "quadrupole_coupling_size_MHz": 7.11, "highest_NQR_line_MHz": 1.52}, "Sc2": {"Vzz_1e21_V_per_m2": -2.22, "asymmetry": 0.15, "Vzz_axis": "towards a neighbouring Ni", "isotope": "45Sc", "quadrupole_coupling_size_MHz": 11.8, "highest_NQR_line_MHz": 2.53}, "Sc3": {"Vzz_1e21_V_per_m2": -0.95, "asymmetry": 0.53, "Vzz_axis": "at 58° to its shortest bond (to Zn)", "isotope": "45Sc", "quadrupole_coupling_size_MHz": 5.08, "highest_NQR_line_MHz": 1.06}, "Sc4": {"Vzz_1e21_V_per_m2": 1.66, "asymmetry": 0.86, "Vzz_axis": "at 80° to its shortest bond (to Zn)", "isotope": "45Sc", "quadrupole_coupling_size_MHz": 8.84, "highest_NQR_line_MHz": 1.75}, "Ni": {"Vzz_1e21_V_per_m2": -3.09, "asymmetry": 0.31, "isotope": "61Ni", "quadrupole_coupling_size_MHz": 12.1, "highest_NQR_line_MHz": 6.15}, "Zn": {"Vzz_1e21_V_per_m2": -4.42, "asymmetry": 0.4, "isotope": "67Zn", "quadrupole_coupling_size_MHz": 13.0, "highest_NQR_line_MHz": 3.8}}}, "ground_state": {"method": "r²SCAN", "program": "our DFT code", "energy_above_hull_meV_per_atom": 64, "magnetic_order": "antiferromagnetic"}, "notes_on_the_results": {"notes": ["At Ni and Zn, a coarser mesh of k-points may change the gradient by up to a quarter, or by 0.04 × 10²¹ V/m² where it is small.", "Where the asymmetry is near 1, Vzz's sign and axis say little."]}, "run_times": {"this_property": ["Our DFT code, r²SCAN single point with electric field gradients, 2 runs (22 atoms, spin-polarised): 90 s (216 k-points) and 3.5 min (432 k-points) on 16 vCPUs (Intel Xeon)."]}}